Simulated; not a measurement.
{"formula": "BaSiO3", "space_group": "R-3m", "property": "point defect", "of": {"defect": "interstitial H"}, "method": {"name": "DD-RSH-CAM supercell at one k-point, with the atoms held where r²SCAN left them after a search in PBEsol, and corrected for its size", "program": "VASP 6.6.1, with our DFT code for the band gap and the permittivities, and pydefect 0.10.1 for the correction", "known_error": "Hydrogen's levels were 0.13 eV from measured ones on average in eight semiconductors, though in wide gaps it came out deep where a shallow state is also seen."}, "notes": ["Charges from +1 to −1 were calculated, in a supercell of 90 atoms whose images lie 10.8 Å apart. There, at one mean-value k-point, away from Γ, VASP relaxed twelve defect structures with PBEsol, and then, with r²SCAN, the best at each charge that the defect held. A relaxation stops, often at its first step in the second functional, once it is predicted to gain under 4 meV more in the first or 8 meV in the second, and that gain is counted. One that runs out of steps may have up to 50 meV left. The size correction (after Kumagai and Oba) uses a static permittivity of 17 to 27 by axis.", "Only its likeliest places were calculated, so a lower one may have been missed. Only the nearest neighbours are listed, so longer bonds may be left out.", "In our tests on nine oxides of Zn, Cd or main-group metals, DD-RSH-CAM's gap was always wider than the measured one, by 0.7 eV on average. So this gap may be too wide, and levels may lie nearer one edge or both than is given.", "The remaining notes are on the crystal's structure and ground state.", "A real form can lie above another if it is made at high pressure or temperature. DFT can also misrank two forms, as r²SCAN puts rutile above anatase, and hcp Co above bcc.", "The gap in r²SCAN is typically 20 to 30% too narrow, by our tests."], "values": {"host_band_gap_eV": 6.88, "stable_charges": [1, -1], "transition_levels": [{"charges": "+1/-1", "above_valence_band_eV": 4.06, "below_conduction_band_eV": 2.82}]}, "structure": {"cell": {"a": 5.552, "c": 19.967}, "sites": [["Ba", "3a", 0, 0, 0], ["Ba", "6c", 0, 0, 0.2135], ["Si", "3b", 0, 0, 0.5], ["Si", "6c", 0, 0, 0.3806], ["O", "9e", 0.5, 0, 0], ["O", "18h", 0.1413, 0.8587, 0.5583]], "relaxed_in": "r²SCAN", "starting_structure": "a calculated one from the Materials Project"}, "ground_state": {"method": "r²SCAN", "program": "our DFT code", "energy_above_hull_meV_per_atom": 256, "magnetic_order": "none"}, "notes_on_the_results": {"notes": ["VASP then ran DD-RSH-CAM on three of the defect's structures and on the perfect cell, with the atoms held. Those are the states that were stable in r²SCAN or might become so, and the hybrid hasn't tested any other charge. The valence-band top is the perfect cell's highest level, moved by r²SCAN's step from its k-point to the true top, and the gap of 6.9 eV is DD-RSH-CAM's by our DFT code. DD-RSH-CAM's share of exact exchange falls from 100% at short range to 27% at long range, which is the inverse of the crystal's electronic permittivity, and is half way between at 0.3 Å.", "As the Fermi level rises through the gap, the defect's charge goes from +1 to −1. (+1/−1) lies 4.06 eV above the valence-band top and 2.82 eV below the conduction-band bottom. It takes more than one electron at once (negative U), and there the charge 0 lies 0.87 eV higher.", "Counting from the valence-band top, the study from r²SCAN's energies, in HSE06's gap of 5.3 eV, has (+1/−1) at 3.17 eV. That puts (+1/−1) 2.14 eV below HSE06's conduction-band bottom.", "At a charge of +1, it has 1 O at 0.99 Å. At a charge of −1, it has 1 Si at 1.41 Å, and one O atom has moved 0.8 Å away from it.", "The remaining notes are on the crystal's structure and ground state.", "The crystal lies 256 meV per atom above another structure of this formula, one from the Materials Project in space group C2/c."]}, "run_times": {"this_property": ["Our DFT code, r²SCAN DFPT permittivity and Born charges with their ground state (15 atoms, 4×4×4 k-mesh, further k-points of its own for the field's response): 9 s on 16 vCPUs (AMD EPYC).", "Our DFT code, RPA@r²SCAN dielectric matrix at one q-point with its ground state (15 atoms, 4 k-points, 741 empty bands, 150 eV screening cutoff): 12 s on 16 vCPUs (AMD EPYC).", "Our DFT code, DD-RSH-CAM single point (15 atoms, 36 k-points): 19 s on 16 vCPUs (AMD EPYC).", "Our DFT code, DD-RSH-CAM's screened stand-in single point with band energies (15 atoms, 36 k-points, bands at 1 k-point): 31 s on 16 vCPUs (AMD EPYC).", "Our DFT code, r²SCAN single point (15 atoms, 4×4×4 k-mesh): 9 s on 4 vCPUs (AMD EPYC).", "Our DFT code, HSE06 single point with band energies (15 atoms, 36 k-points, bands at 1 k-point): 25 s on 16 vCPUs (AMD EPYC).", "Our DFT code, r²SCAN single point with band energies (15 atoms, 128 k-points, bands at 4 k-points): 8 s on 4 vCPUs (AMD EPYC).", "Our DFT code, r²SCAN DFPT Γ-point phonons, permittivity and Born charges with their ground state (15 atoms, 4×4×4 k-mesh, further k-points of its own for the field's response): 27 s on 16 vCPUs (AMD EPYC).", "pydefect, finite-size charge corrections, 14 runs: 2 to 3 s each on 4 vCPUs, summing to 37 s.", "Its runs, timed or not, include those on the perfect crystal, and the semilocal search for the defect's structures."]}}